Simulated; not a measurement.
{"formula": "La2Au17", "space_group": "R-3m", "property": "electric field gradients and quadrupole couplings", "method": {"name": "r²SCAN", "program": "dft", "known_error": "These runs use's own PAW data, which differ from the ground state's."}, "notes": ["The gradients are for atoms at rest. Vzz is the tensor's principal value of largest size. A coupling is the size of eQVzz/h, for the isotope's tabulated quadrupole moment Q (Stone, IAEA, INDC(NDS)-0833, 2021). A site's number counts its element's sites in the structure's order.", "Spin–orbit coupling is left out, which can move the gradients at and beside Au. In our tests it moved some heavy elements' by next to nothing, and Bi's in Bi₂Se₃ by over half."], "caution": "Some of these results are doubtful; see the notes after them.", "structure": {"cell": {"a": 9.594, "c": 14.188}, "sites": [["La", "6c", 0, 0, 0.337], ["Au", "6c", 0, 0, 0.1029], ["Au", "9d", 0.5, 0, 0.5], ["Au", "18f", 0.3024, 0, 0], ["Au", "18h", 0.1613, 0.8387, 0.4817]], "relaxed_in": "r²SCAN", "starting_structure": "a calculated one from the Alexandria database"}, "values": {"sites": {"La": {"Vzz_1e21_V_per_m2": 2.84, "asymmetry": 0.0, "isotope": "139La", "quadrupole_coupling_size_MHz": 14.1, "highest_NQR_line_MHz": 3.03}, "Au1": {"Vzz_1e21_V_per_m2": 11.1, "asymmetry": 0.0, "Vzz_axis": "along c (towards a neighbouring Au)", "isotope": "197Au", "quadrupole_coupling_size_MHz": 146, "highest_NQR_line_MHz": 73.2}, "Au2": {"Vzz_1e21_V_per_m2": 11.6, "asymmetry": 0.21, "Vzz_axis": "at 80° to its shortest bond (to Au)", "isotope": "197Au", "quadrupole_coupling_size_MHz": 154, "highest_NQR_line_MHz": 77.4}, "Au3": {"Vzz_1e21_V_per_m2": -19.7, "asymmetry": 0.21, "Vzz_axis": "at 17° to its shortest bond (to Au)", "isotope": "197Au", "quadrupole_coupling_size_MHz": 261, "highest_NQR_line_MHz": 131}, "Au4": {"Vzz_1e21_V_per_m2": -19.3, "asymmetry": 0.36, "Vzz_axis": "at right angles to c", "isotope": "197Au", "quadrupole_coupling_size_MHz": 256, "highest_NQR_line_MHz": 131}}}, "ground_state": {"method": "r²SCAN", "program": "dft", "energy_above_hull_meV_per_atom": 26, "magnetic_order": "none"}, "notes_on_the_results": {"notes": ["By Löwdin's projections in the DFT code, Au2's d orbitals hold 9.72 electrons, and dxy + dx²−y² − (dxz + dyz)/2 − dz² is −0.02, with z along the axis of Vzz; Au3's d orbitals hold 9.74 electrons, and dxy + dx²−y² − (dxz + dyz)/2 − dz² is +0.02, with z along the axis of Vzz; Au4's d orbitals hold 9.72 electrons, and dxy + dx²−y² − (dxz + dyz)/2 − dz² is +0.02, with z along the axis of Vzz. These counts move charge from anions to cations, so they compare only between sites with like neighbours, and to about 0.03 electron. A positive imbalance makes Vzz more positive, but uneven p orbitals, which aren't counted, often outweigh it.", "The gradient at Au1, Au2, Au3 and Au4 is less sure than the known error says. Those of linear gold(I) were 11 to 38% too small, and those of square-planar gold(III) up to 1.9 mm/s off, most of all where the measured one is near zero.", "At La, a coarser mesh of k-points may change the gradient by up to a quarter, or by 0.04 × 10²¹ V/m² where it is small."]}, "run_times": {"this_property": ["r²SCAN single point with electric field gradients (19 atoms, 9×9×9 k-mesh): 32 s on 16 vCPUs (Intel Xeon).", "r²SCAN single point with electric field gradients on a coarser k-mesh as a check (19 atoms, 256 k-points): 2.1 min on 4 vCPUs (Intel Xeon).", "r²SCAN single point (19 atoms, 256 k-points): 17 s on 16 vCPUs (AMD EPYC).", "Together these used 21 vCPU-minutes."]}}